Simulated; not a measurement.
{"formula": "Fe2MnAl", "space_group": "F-43m", "property": "optical response and colour of a metal", "method": {"name": "r²SCAN", "program": "dft", "known_error": "In our tests on 21 metals, its reflectance near 633 nm missed the measured one by 4 percentage points in the median, but by 19 to 28 in copper, TiN and AuAl₂, and in an earlier test by 38 in VN."}, "notes": ["The spectrum is that of independent particles, without local fields or spin–orbit coupling. The free electrons' damping isn't calculated, but taken as 0.1 eV. The transitions between bands are smeared by 0.1 eV, and their lifetimes, which would smooth peaks and dips, are left out.", "A reflectance is a flat surface's at normal incidence, and the colour is that of its mirror reflection in daylight. They and ε are means over polarisations. The film is free-standing and has that mean ε, and the sunlight is AM1.5G. The sphere is far smaller than the wavelength, and a value for a range is a mean over photon energy. The dip is the lowest clear local minimum from 390 to 750 nm, and its place is only rough.", "These are the figures of the magnetic order that is given, and can change much with that order. The plasma energy and colour can be far off if the moments are false.", "The lowest plasmon is taken as the first energy at which ε₁ rises through zero with an ε₂ under 2, or under 5 if that zero is sharp. The strongest peak of energy loss can lie far higher. Over 8 eV ε₁ often grazes zero, so the plasmon can be many eV wide, and another zero could have counted. Its energy hasn't been tested against measurement.", "The remaining notes are on the crystal's structure and ground state.", "r²SCAN puts the magnetic metals Cr, Fe and Co too low in energy beside many of their compounds, so one that has been made can seem unstable, most of all where that element is among its competing phases.", "r²SCAN can give a metal moments that are too large, or that the real one lacks, and can choose the wrong order."], "caution": "The crystal's structure or ground state is in some doubt; see the notes after the results.", "structure": {"cell": {"a": 5.86}, "sites": [["Fe", "4a", 0, 0, 0], ["Fe", "4c", 0.25, 0.25, 0.25], ["Mn", "4b", 0.5, 0.5, 0.5], ["Al", "4d", 0.75, 0.75, 0.75]], "relaxed_in": "r²SCAN", "starting_structure": "a calculated one from the Alexandria database"}, "values": {"unscreened_plasma_energy_of_free_electrons_eV": 5.5, "lowest_plasmon_eV": 16.46, "interband_onset_eV": null, "reflectance_percent": {"450 nm": 45, "550 nm": 50, "633 nm": 52, "650 nm": 52}, "permittivity_at_633_nm": {"ε1": -0.74, "ε2": 18}, "dip_in_reflectance": {"wavelength_nm": 450, "reflectance_percent": 45}, "interband_ε2": {"0.5 eV": 46, "0.75 eV": 31, "1 eV": 20, "1.25 eV": 18, "1.5 eV": 18, "2 eV": 17, "3 eV": 14, "5 eV": 6.1}, "plasmonic_quality_−ε1/ε2_at_633_nm": 0.04, "colour_CIELAB": {"L*": 76, "a*": 0, "b*": 5, "C*": 5}, "sunlight_absorbed_by_an_opaque_piece_percent": 41, "daylight_through_a_10_nm_film_percent": 29, "absorption_of_a_small_sphere_in_water_um2_per_um3": {"400 to 700 nm": 17, "700 to 1350 nm": 7.0}, "mean_interband_ε2_from_800_to_2500_nm": 25}, "ground_state": {"method": "r²SCAN", "program": "dft", "energy_above_hull_meV_per_atom": 14, "magnetic_order": "ferromagnetic"}, "notes_on_the_results": {"notes": ["The mean ε₁ first rises through zero at 2.64 eV, but with an ε₂ of 13 that is too damped to count as a plasmon. The lowest zero that is sharp, or has little loss, is the plasmon at 16.46 eV.", "Up to 8 eV, the mean ε₂ of the transitions between bands has a local peak of 5.9 at 6.3 eV. It is already over 1 at 0.3 eV, the lowest energy that is looked at, so no onset is given. A clear window, in which it stays under 1 just above the plasmon, is looked for only where the plasmon lies under 5 eV.", "The absorption of a small sphere of it in water has no strong, clear peak between 0.5 and 5 eV, but rises to 80 μm² per μm³ by 5 eV. The sphere's plasmon needs ε₁ near −3.5 and a small ε₂.", "The remaining notes are on the crystal's structure and ground state.", "The crystal's relaxation moved far from the starting structure.", "The crystal's relaxation began in space group Imm2 with 4 atoms in the primitive cell, and ended within 0.03 Å of the higher symmetry of space group F-43m."]}, "run_times": {"this_property": ["r²SCAN single point with independent-particle optics (4 atoms, 16×16×16 k-mesh, 63 bands, k·p interpolation between the k-points, spin-polarised): 1.7 min on 4 vCPUs (Intel Xeon)."]}}